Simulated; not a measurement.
{"formula": "Mo", "space_group": "Im-3m", "property": "the elastic constants, and the bulk, shear and Young's moduli", "method": {"name": "small strains, starting from the crystal as relaxed in r²SCAN+rVV10", "program": "our DFT code", "run_in": "r²SCAN+rVV10", "as_run": ["Our DFT code strained the relaxed crystal, in r²SCAN+rVV10."], "in_general": "The cell is strained slightly along each independent direction, its atoms are relaxed, and the elastic constants are read from the stresses, in the ground state's own method and magnetic order. The moduli are Hill's means for a dense polycrystal at 0 K. They say how a perfect crystal gives at first, and nothing of when it yields or breaks. Our DFT code, VASP or ABINIT gives the forces and stresses, and our own scripts fit the constants to them. Outside our DFT code they also relax the atoms, and they correct VASP's stress for its cutoff."}, "notes": ["Our DFT code strained the relaxed crystal, in r²SCAN+rVV10."], "structure": {"cell": {"a": 3.144}, "sites": [["Mo", "2a", 0, 0, 0]], "relaxed_in": "r²SCAN+rVV10", "starting_structure": "a measured one from the Crystallography Open Database"}, "values": {"bulk_modulus_in_GPa": 279, "shear_modulus_in_GPa": 130, "Young's_modulus_in_GPa": 338}, "notes_on_the_results": {"notes": ["Elastic constants in GPa (atoms relaxed under strains of about 2%): C₁₁ = 505, C₁₂ = 167, C₄₄ = 109.", "A polycrystal, by Hill's mean: bulk modulus 279 GPa, shear modulus 130 GPa, Young's modulus 338 GPa, Poisson's ratio 0.30."]}, "run_times": {"this_calculation": ["Our DFT code, r²SCAN+rVV10 relaxation in a fixed cell for the elastic constants, 2 runs (1 atom, 30×30×30 k-mesh, 1 step): 9 to 10 s each on 16 vCPUs (Intel Xeon)."]}}